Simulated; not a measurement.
{"case": "W in place of Ni at the interface of NiSi(100) on Si(111)", "method": "The results below are calculated by density functional theory, and not measured. Each follows the name of its functional. The learned potential PET-MAD relaxed 159 starting structures. From its lowest and undistorted sites, r²SCAN in our DFT code (PAW, 500 eV, Gaussian smearing of 0.1 eV) relaxed 14 to 0.02 eV/Å on a shifted 3×2 k-mesh, and gave the listed sites' values on 6×4. The slab has a dipole correction. Its two ends are held, at the distance that PET-MAD's relaxation or else the clean cell gave, unless r²SCAN's stress across it was over 0.3 GPa and so reset that. HSE06, also in our DFT code, ran on the whole cell at r²SCAN's structures. Its value is its difference from r²SCAN on 3×2, added to r²SCAN's. Taking that on 2×1 instead moves the energies and shifts that are given by up to 0.04 eV. For 2 of HSE06's sites our DFT code warned that a state with a gap or unpaired electrons might lie lower, which wasn't pursued. Band edges are the bulk crystal's in the same functional, placed in the cell by the potential at its atoms. For the lower density, only each region's lowest site, and any undistorted rival of a distorted one, were relaxed again by r²SCAN in a wider cell, with spin where they had it and values on 3×3. The meshes leave a change of under about 0.03 eV between the densities unresolved. A site has spin only where a moment is given. Nothing has spin–orbit coupling.", "check_against_measurements": "This method failed its check against measurements: r²SCAN missed 14 segregation and partition energies at silicides and germanides by 0.46 eV (root mean square), against 0.28 eV for guessing zero, though nearly all of those rest on one study each and about half weren't at equilibrium. Its shifts at the lowest site missed 22 measured changes in the effective barrier, mostly at unknown densities of dopant, by 0.26 eV, against 0.29 eV for guessing no change, and had the right sign for only 11 of the 15 that were 0.1 eV or more. No measurement tested the segregation energy from the semiconductor's interior, which site is lowest, the barriers themselves, or any value in HSE06 or at the lower density.", "numerical_checks": "In 24 cases at contacts, r²SCAN single points in VASP came within 0.08 eV of our DFT code's for one segregation energy each and any shift, and a finer k-mesh moved those by up to 0.04 eV. A longer search found no lower site for that energy but for a form of Se in Si that only a dense sheet can take. A slab thinner by a fifth moved four dopants' energies at one contact by up to 0.07 eV from the semiconductor's interior and 0.13 eV from the metal's.", "limits": "This is one ordered interface at 0 K, with one dopant atom in each cell. It has no steps, dislocations, vacancies, clusters or second phases, which can dominate a real sample, and nothing tests whether so much of the dopant would dissolve.", "interface": "Calculated figures here are r²SCAN's, unless another method is named. NiSi (MnP type, space group Pnma, with a = 5.11, b = 3.35 and c = 5.57 Å before straining) is laid with its (100) face on Si(111), and its [0 0 1] direction along the semiconductor's [1 −1 0]. The semiconductor has r²SCAN's own lattice, and the contact is strained to fit it, by +3.7% along that direction and −0.4% across it. That leaves it under a mean tension of 3.4 GPa, which a relaxed film lacks. That stress lowers a dopant's energy inside the contact by about 0.11 eV for each 5 Å³ that it adds, and does the opposite for one that shrinks the crystal. This orientation was picked because it fits a small cell, and needn't be the one in which a real film grows. The Si ends in a plane of 4 Si (a whole one has 6). The next plane has 6 Ni, and the one over it 4 Si. The bonds from the semiconductor to the contact, up to 1.2 times the sum of the covalent radii, are 22 Si–Ni of 2.15 to 2.81 Å and 8 Si–Si of 2.48 to 2.66 Å. The slab has 29 Å of the semiconductor under 15 Å of the contact. The contact's far face is held on the strained crystal's sites, and is bare. Hydrogen closes every bond of the semiconductor's far face. The learned potential PET-MAD searched over where each crystal ends and how the two lie, with single atoms of Ni and Si added or removed, and r²SCAN relaxed 10 of its lowest structures. The lowest of those was taken. Short anneals with that potential then found no lower arrangement of the same atoms. The search may have missed a lower structure, and kept only abrupt ones, so any mixing or further reaction of the two crystals is left out. The structure wasn't compared with a measured one.", "definitions": "The segregation energy is that of the cell with W on the lowest site found at the interface, less that with it on the lowest found in one side's interior, both in place of Ni. It is negative where the dopant prefers the interface, which reaches from about 2.2 Å under the boundary to 3.5 Å over it. The boundary is the height at which Si, below, meets NiSi. The energies in sites count from that lowest site at the interface. Every cell is neutral and has one dopant, so in an interior too the dopants form a sheet. Its carriers can pass to the other side, 1 to 2 nm away, so that reference isn't a bulk crystal's at a set Fermi level. The shift is the doped cell's barrier for electrons less the clean cell's, from the electrostatic potential at the deep atoms of each side, so that it includes any band bending in the first 1 to 2 nm. The barrier for holes changes by as much the other way. A barrier lies between the Fermi level and a band edge of bulk Si, and is negative where the Fermi level is in that band. W was also tried in place of Si or as an interstitial, with DFT only where the potential put that near the lowest. Sites that replace different atoms are compared at the chemical potentials that the crystals Si and NiSi set.", "warnings": ["In r²SCAN the fit leaves NiSi under a mean tension of 3.4 GPa, which can move a misfitting dopant's energy there by tenths of an eV from a relaxed film's."], "dopant_density_in_1e14_per_cm2": 1.3, "segregation_energy_eV": {"from the interior of NiSi": {"r2SCAN": -0.72, "HSE06": -0.84}}, "electron_barrier_shift_eV": {"r2SCAN": -0.01, "HSE06": -0.02}, "lowest_site_at_the_interface": {"relaxed_in": "r2SCAN", "place": "the fourth atomic layer of NiSi", "sort": "in place of Ni", "height_over_the_boundary_A": 2.7, "neighbours": "7 Si at 2.43 to 2.80 Å and 3 Ni at 2.77 to 2.95 Å", "replaces_atom": 115, "moved_off_that_site_A": 0.4}, "barriers_eV": {"r2SCAN": {"clean": {"for electrons": 0.28, "for holes": 0.49}, "doped": {"for electrons": 0.27, "for holes": 0.5}}, "HSE06": {"clean": {"for electrons": 0.46, "for holes": 0.69}, "doped": {"for electrons": 0.44, "for holes": 0.71}}}, "at_a_lower_density_in_r2SCAN": {"dopant_density_in_1e14_per_cm2": 0.65, "segregation_energy_eV": {"from the interior of NiSi": -0.71}, "electron_barrier_shift_eV": 0.0, "neighbours_at_the_interface": "7 Si at 2.43 to 2.80 Å and 4 Ni at 2.78 to 3.24 Å"}, "over_all_sorts_of_site_in_r2SCAN": {"lowest_sort": {"at the interface": "in place of Ni", "inside Si": "as an interstitial", "inside NiSi": "in place of Ni"}, "segregation_energy_eV": {"from the interior of Si": -3.22, "from the interior of NiSi": -0.72}, "electron_barrier_shift_eV": -0.01}, "sites": [{"relaxed_in": "r2SCAN", "place": "the interior of Si", "sort": "as an interstitial", "height_over_the_boundary_A": -14.4, "neighbours": "10 Si at 2.44 to 2.75 Å", "counts_as_the_interface": false, "energy_eV": {"r2SCAN": 3.22}}, {"relaxed_in": "r2SCAN", "place": "the first atomic layer of NiSi", "sort": "in place of Ni", "height_over_the_boundary_A": 0.3, "neighbours": "6 Si at 2.45 to 2.51 Å and 3 Ni at 2.66 to 2.85 Å", "replaces_atom": 123, "counts_as_the_interface": true, "energy_eV": {"r2SCAN": 0.62}, "electron_barrier_shift_eV": {"r2SCAN": 0.13}}, {"relaxed_in": "r2SCAN", "place": "the first atomic layer of NiSi", "sort": "in place of Ni", "height_over_the_boundary_A": 0.3, "neighbours": "8 Si at 2.44 to 2.65 Å and 3 Ni at 2.71 to 2.81 Å", "replaces_atom": 114, "counts_as_the_interface": true, "energy_eV": {"r2SCAN": 0.54}, "electron_barrier_shift_eV": {"r2SCAN": 0.16}}, {"relaxed_in": "r2SCAN", "place": "the fourth atomic layer of NiSi", "sort": "in place of Ni", "height_over_the_boundary_A": 2.7, "neighbours": "7 Si at 2.43 to 2.80 Å and 3 Ni at 2.77 to 2.95 Å", "replaces_atom": 115, "moved_off_that_site_A": 0.4, "counts_as_the_interface": true, "energy_eV": {"r2SCAN": 0.0, "HSE06": 0.0}, "electron_barrier_shift_eV": {"r2SCAN": -0.01, "HSE06": -0.02}}, {"relaxed_in": "r2SCAN", "place": "the fourth atomic layer of NiSi", "sort": "in place of Ni", "height_over_the_boundary_A": 2.8, "neighbours": "6 Si at 2.39 to 2.53 Å and 5 Ni at 2.72 to 3.20 Å", "replaces_atom": 125, "counts_as_the_interface": true, "energy_eV": {"r2SCAN": 0.31}, "electron_barrier_shift_eV": {"r2SCAN": 0.02}}, {"relaxed_in": "r2SCAN", "place": "the interior of NiSi", "sort": "in place of Ni", "height_over_the_boundary_A": 8.0, "neighbours": "6 Si at 2.37 to 2.51 Å and 6 Ni at 2.70 to 3.24 Å", "replaces_atom": 179, "counts_as_the_interface": false, "energy_eV": {"r2SCAN": 0.72, "HSE06": 0.84}}], "change_in_an_electrons_potential_energy": {"about": "In r²SCAN, with the dopant on that lowest site: the median over the other atoms in slices of 4 Å, against the deep atoms of Si.", "height_over_the_boundary_A": [-29, -26, -23, -19, -14, -10, -6, -2, 2, 6, 10, 14], "eV": [0.0, 0.0, 0.0, 0.0, 0.0, 0.0, 0.0, 0.01, 0.04, 0.03, 0.01, 0.01]}, "structures": {"about": "Cartesian positions in Å, both relaxed in r²SCAN. The doped one has the lowest site at the interface, and began from PET-MAD's relaxed structure. Atoms count from 1.", "cell": [[0.0, 6.6678, 0.0], [-11.5489, 0.0, 0.0], [0.0, 0.0, 59.4635]], "boundary_z": 37.25, "held_atoms": [1, 2, 8, 9, 15, 16, 22, 23, 29, 30, 36, 37, 43, 44, 45, 46, 47, 48, 172, 176, 177, 178, 188, 192, 193, 194, 204, 208, 209, 210, 220, 224, 225, 226], "clean": ["Si -1.926 3.336 7.995", "Si -0.001 4.447 8.755", "Si 0.000 4.446 11.110", "Si -9.624 5.557 11.896", "Si -9.624 5.556 14.252", "Si -7.699 -0.001 15.038", "Si -7.698 -0.002 17.395", "Si -3.851 0.001 7.995", "Si -1.926 1.113 8.755", "Si -1.925 1.112 11.109", "Si 0.000 2.223 11.896", "Si 0.001 2.222 14.252", "Si -9.623 3.333 15.038", "Si -9.623 3.333 17.395", "Si -9.625 3.336 7.995", "Si -7.700 4.447 8.755", "Si -7.699 4.446 11.110", "Si -5.774 5.557 11.896", "Si -5.774 5.556 14.252", "Si -3.849 -0.001 15.038", "Si -3.848 -0.001 17.395", "Si -0.001 0.001 7.995", "Si -9.625 1.113 8.754", "Si -9.624 1.112 11.109", "Si -7.699 2.223 11.896", "Si -7.699 2.222 14.253", "Si -5.774 3.333 15.038", "Si -5.773 3.333 17.395", "Si -5.776 3.336 7.995", "Si -3.851 4.446 8.755", "Si -3.850 4.446 11.110", "Si -1.925 5.557 11.896", "Si -1.924 5.556 14.253", "Si 0.001 -0.001 15.039", "Si 0.001 -0.001 17.396", "Si -7.700 0.001 7.995", "Si -5.776 1.113 8.754", "Si -5.775 1.112 11.109", "Si -3.850 2.223 11.896", "Si -3.849 2.222 14.252", "Si -1.924 3.333 15.038", "Si -1.923 3.332 17.395", "H -1.925 3.336 6.500", "H -3.851 0.001 6.500", "H -9.625 3.336 6.500", "H -0.001 0.001 6.500", "H -5.775 3.336 6.500", "H -7.700 0.001 6.500", "Si -5.773 1.109 18.181", "Si -5.772 1.109 20.538", "Si -3.848 2.220 21.323", "Si -3.848 2.220 23.680", "Si -1.922 3.327 24.465", "Si -1.921 3.324 26.821", "Si 0.000 4.438 27.602", "Si -0.004 4.434 29.955", "Si -9.640 5.555 30.729", "Si -7.698 4.443 18.182", "Si -7.697 4.443 20.540", "Si -5.771 5.554 21.324", "Si -5.770 5.553 23.682", "Si -3.845 -0.002 24.468", "Si -3.843 -0.001 26.825", "Si -1.919 1.106 27.626", "Si -1.918 1.105 29.992", "Si -11.525 2.216 30.754", "Si -1.923 1.110 18.182", "Si -1.922 1.109 20.540", "Si 0.003 2.220 21.324", "Si 0.005 2.219 23.682", "Si -9.619 3.332 24.468", "Si -9.617 3.333 26.825", "Si -7.693 4.440 27.626", "Si -7.692 4.438 29.992", "Si -5.751 5.550 30.754", "Si -3.848 4.444 18.181", "Si -3.847 4.443 20.538", "Si -1.922 5.553 21.325", "Si -1.921 5.552 23.683", "Si 0.003 -0.003 24.470", "Si 0.004 -0.003 26.828", "Si -9.615 1.109 27.602", "Si -9.611 1.109 29.956", "Si -7.690 2.209 30.774", "Si -9.622 1.110 18.181", "Si -9.621 1.109 20.538", "Si -7.697 2.220 21.325", "Si -7.696 2.219 23.683", "Si -5.772 3.331 24.470", "Si -5.771 3.331 26.828", "Si -3.840 4.443 27.602", "Si -3.836 4.443 29.956", "Si -1.916 5.542 30.774", "Si 0.001 4.443 18.181", "Si 0.002 4.443 20.538", "Si -9.623 5.554 21.323", "Si -9.622 5.554 23.680", "Si -7.696 6.661 24.465", "Si -7.695 6.658 26.821", "Si -5.774 1.105 27.602", "Si -5.779 1.100 29.955", "Si -3.865 2.221 30.729", "Si -5.723 5.563 33.114", "Si -3.809 0.041 33.926", "Si -3.752 0.102 36.298", "Si -1.905 5.570 33.146", "Si -11.536 0.029 33.949", "Si -0.270 6.629 36.321", "Si -9.557 1.092 36.722", "Si -3.871 2.226 33.078", "Si -1.921 3.293 33.814", "Si -2.035 2.797 36.078", "Si -0.111 4.288 36.748", "Ni -4.299 2.377 37.747", "Ni -4.572 5.535 40.180", "Ni -4.883 6.060 42.744", "Ni -4.939 2.685 40.264", "Si -5.640 4.165 38.643", "Si -2.778 2.322 39.476", "Si -3.789 4.122 41.840", "Si -6.638 5.790 41.185", "Ni -4.554 2.147 42.814", "Ni -7.732 4.339 37.552", "Ni -7.701 0.414 38.001", "Ni -7.431 3.785 40.186", "Ni -7.772 4.379 42.744", "Ni -7.734 1.077 40.351", "Si -8.592 2.424 38.637", "Si -5.672 0.736 39.204", "Si -6.658 2.459 41.898", "Si -9.557 4.107 41.176", "Ni -7.460 0.475 42.821", "Si -11.497 2.229 33.114", "Si -9.583 3.375 33.926", "Si -9.526 3.436 36.298", "Si -7.679 2.236 33.146", "Si -5.762 3.363 33.949", "Si -6.045 3.295 36.321", "Si -3.783 4.426 36.722", "Si -9.645 5.560 33.078", "Si -7.696 6.626 33.814", "Si -7.810 6.131 36.078", "Si -5.885 0.954 36.748", "Ni -10.074 5.711 37.747", "Ni -10.347 2.201 40.180", "Ni -10.658 2.727 42.744", "Ni -10.714 6.019 40.264", "Si -11.414 0.832 38.643", "Si -8.553 5.656 39.475", "Si -9.564 0.789 41.840", "Si -0.864 2.457 41.185", "Ni -10.329 5.480 42.814", "Ni -1.957 1.005 37.552", "Ni -1.926 3.748 38.001", "Ni -1.656 0.451 40.186", "Ni -1.997 1.046 42.744", "Ni -1.960 4.411 40.351", "Si -2.818 5.757 38.637", "Si -11.446 4.070 39.204", "Si -0.883 5.793 41.898", "Si -3.782 0.774 41.176", "Ni -1.685 3.809 42.821", "Ni -7.444 3.816 45.297", "Ni -7.772 4.391 47.810", "Ni -7.776 1.056 45.346", "Si -8.560 2.419 43.704", "Si -5.678 0.750 44.392", "Si -6.656 2.450 46.931", "Si -9.545 4.122 46.233", "Ni -7.448 0.480 47.877", "Ni -7.434 3.799 50.319", "Ni -7.769 4.382 52.898", "Ni -7.778 1.063 50.393", "Si -8.561 2.415 48.752", "Si -5.670 0.744 49.481", "Si -6.653 2.451 52.013", "Si -9.540 4.118 51.316", "Ni -7.439 0.478 52.964", "Ni -4.559 5.482 45.276", "Ni -4.886 6.061 47.808", "Ni -4.886 2.722 45.352", "Si -5.673 4.082 43.699", "Si -2.786 2.410 44.392", "Si -3.771 4.124 46.928", "Si -6.659 5.791 46.233", "Ni -4.556 2.151 47.876", "Ni -4.547 5.467 50.323", "Ni -4.881 6.049 52.898", "Ni -4.890 2.730 50.392", "Si -5.669 4.084 48.750", "Si -2.783 2.410 49.483", "Si -3.766 4.118 52.013", "Si -6.653 5.785 51.316", "Ni -4.552 2.145 52.964", "Ni -10.333 2.148 45.276", "Ni -10.661 2.727 47.808", "Ni -10.661 6.056 45.352", "Si -11.448 0.748 43.699", "Si -8.561 5.744 44.392", "Si -9.546 0.790 46.928", "Si -0.884 2.457 46.233", "Ni -10.331 5.485 47.876", "Ni -10.322 2.133 50.323", "Ni -10.656 2.715 52.898", "Ni -10.665 6.064 50.392", "Si -11.443 0.750 48.750", "Si -8.557 5.744 49.483", "Si -9.540 0.784 52.013", "Si -0.879 2.451 51.316", "Ni -10.326 5.479 52.964", "Ni -1.670 0.482 45.297", "Ni -1.997 1.058 47.810", "Ni -2.001 4.390 45.346", "Si -2.786 5.753 43.704", "Si -11.452 4.084 44.392", "Si -0.882 5.784 46.931", "Si -3.770 0.788 46.233", "Ni -1.674 3.814 47.878", "Ni -1.659 0.465 50.319", "Ni -1.994 1.048 52.898", "Ni -2.004 4.397 50.393", "Si -2.786 5.749 48.752", "Si -11.445 4.078 49.481", "Si -0.879 5.785 52.013", "Si -3.766 0.784 51.316", "Ni -1.665 3.812 52.964"], "doped": ["Si -1.926 3.336 7.934", "Si -0.001 4.447 8.694", "Si -0.008 4.454 11.048", "Si -9.633 5.566 11.835", "Si -9.639 5.571 14.191", "Si -7.715 0.014 14.977", "Si -7.721 0.020 17.334", "Si -3.851 0.001 7.934", "Si -1.926 1.113 8.693", "Si -1.933 1.120 11.048", "Si -0.009 2.231 11.835", "Si -0.015 2.237 14.191", "Si -9.640 3.349 14.977", "Si -9.646 3.354 17.334", "Si -9.625 3.336 7.934", "Si -7.700 4.447 8.694", "Si -7.708 4.454 11.049", "Si -5.784 5.565 11.835", "Si -5.790 5.571 14.191", "Si -3.866 0.015 14.977", "Si -3.871 0.020 17.335", "Si -0.001 0.001 7.934", "Si -9.625 1.113 8.693", "Si -9.633 1.120 11.048", "Si -7.709 2.231 11.835", "Si -7.714 2.237 14.191", "Si -5.791 3.349 14.977", "Si -5.796 3.354 17.335", "Si -5.775 3.336 7.934", "Si -3.851 4.446 8.694", "Si -3.858 4.453 11.048", "Si -1.934 5.565 11.835", "Si -1.940 5.571 14.191", "Si -0.016 0.015 14.977", "Si -0.022 0.020 17.335", "Si -7.700 0.001 7.934", "Si -5.776 1.113 8.693", "Si -5.783 1.120 11.048", "Si -3.859 2.231 11.835", "Si -3.865 2.237 14.191", "Si -1.941 3.348 14.977", "Si -1.947 3.354 17.334", "H -1.925 3.336 6.439", "H -3.851 0.001 6.439", "H -9.625 3.336 6.439", "H -0.001 0.001 6.439", "H -5.775 3.336 6.439", "H -7.700 0.001 6.439", "Si -5.797 1.132 18.120", "Si -5.803 1.138 20.477", "Si -3.880 2.249 21.263", "Si -3.886 2.255 23.619", "Si -1.960 3.363 24.403", "Si -1.965 3.366 26.758", "Si -0.046 4.480 27.545", "Si -0.056 4.482 29.900", "Si -9.690 5.603 30.671", "Si -7.722 4.466 18.121", "Si -7.728 4.471 20.479", "Si -5.804 5.584 21.264", "Si -5.810 5.590 23.622", "Si -3.884 0.033 24.407", "Si -3.890 0.039 26.764", "Si -1.967 1.148 27.563", "Si -1.976 1.152 29.927", "Si -11.597 2.268 30.709", "Si -1.947 1.132 18.121", "Si -1.953 1.137 20.479", "Si -0.028 2.249 21.264", "Si -0.033 2.254 23.621", "Si -9.658 3.368 24.408", "Si -9.663 3.375 26.766", "Si -7.739 4.483 27.565", "Si -7.742 4.488 29.930", "Si -5.797 5.604 30.681", "Si -3.872 4.466 18.121", "Si -3.878 4.472 20.478", "Si -1.954 5.583 21.264", "Si -1.959 5.588 23.622", "Si -0.037 0.033 24.410", "Si -0.043 0.038 26.769", "Si -9.667 1.154 27.550", "Si -9.675 1.161 29.907", "Si -7.747 2.258 30.710", "Si -9.647 1.132 18.120", "Si -9.652 1.137 20.477", "Si -7.729 2.249 21.265", "Si -7.734 2.254 23.623", "Si -5.811 3.368 24.407", "Si -5.816 3.375 26.765", "Si -3.885 4.483 27.541", "Si -3.885 4.487 29.894", "Si -1.969 5.593 30.714", "Si -0.023 4.466 18.120", "Si -0.029 4.471 20.477", "Si -9.654 5.583 21.263", "Si -9.661 5.589 23.620", "Si -7.738 6.698 24.407", "Si -7.745 6.702 26.764", "Si -5.822 1.149 27.537", "Si -5.833 1.151 29.888", "Si -3.921 2.266 30.672", "Si -5.770 5.638 33.034", "Si -3.861 0.095 33.895", "Si -3.754 0.245 36.266", "Si -1.963 5.637 33.085", "Si -11.588 0.080 33.890", "Si -0.239 6.716 36.267", "Si -9.554 1.092 36.635", "Si -3.935 2.277 33.023", "Si -2.016 3.375 33.784", "Si -2.106 2.903 36.060", "Si -0.176 4.354 36.728", "Ni -4.202 2.450 37.536", "W -4.419 5.294 39.884", "Ni -4.856 6.006 42.713", "Ni -5.043 2.601 40.207", "Si -5.912 3.931 38.526", "Si -2.840 2.433 39.497", "Si -3.740 4.048 41.859", "Si -6.607 5.801 41.114", "Ni -4.551 2.112 42.815", "Ni -7.876 4.337 37.440", "Ni -7.736 0.424 37.949", "Ni -7.467 3.800 40.197", "Ni -7.755 4.387 42.743", "Ni -7.741 1.097 40.318", "Si -8.649 2.422 38.593", "Si -5.698 0.672 39.141", "Si -6.667 2.448 41.902", "Si -9.555 4.135 41.188", "Ni -7.462 0.459 42.791", "Si -11.588 2.288 33.073", "Si -9.662 3.423 33.855", "Si -9.617 3.425 36.218", "Si -7.748 2.291 33.079", "Si -5.828 3.437 33.846", "Si -6.136 3.330 36.193", "Si -4.040 4.732 37.168", "Si -9.696 5.615 33.019", "Si -7.742 6.683 33.750", "Si -7.780 6.156 36.007", "Si -5.932 1.031 36.689", "Ni -10.150 5.758 37.748", "Ni -10.329 2.217 40.181", "Ni -10.653 2.736 42.745", "Ni -10.759 6.032 40.269", "Si -11.416 0.892 38.660", "Si -8.599 5.680 39.445", "Si -9.556 0.802 41.823", "Si -0.854 2.476 41.183", "Ni -10.310 5.511 42.826", "Ni -1.873 1.160 37.482", "Ni -2.008 3.846 37.989", "Ni -1.689 0.510 40.248", "Ni -2.008 1.056 42.764", "Ni -1.821 4.442 40.357", "Si -2.480 5.956 38.543", "Si -11.410 4.072 39.170", "Si -0.878 5.818 41.944", "Si -3.855 0.770 41.099", "Ni -1.662 3.799 42.849", "Ni -7.435 3.813 45.291", "Ni -7.762 4.392 47.809", "Ni -7.758 1.055 45.335", "Si -8.549 2.421 43.695", "Si -5.665 0.707 44.359", "Si -6.657 2.446 46.932", "Si -9.534 4.126 46.235", "Ni -7.439 0.475 47.880", "Ni -7.429 3.799 50.320", "Ni -7.768 4.382 52.898", "Ni -7.776 1.063 50.397", "Si -8.554 2.412 48.752", "Si -5.668 0.740 49.483", "Si -6.653 2.451 52.013", "Si -9.540 4.118 51.316", "Ni -7.439 0.478 52.964", "Ni -4.549 5.458 45.267", "Ni -4.884 6.053 47.813", "Ni -4.896 2.695 45.351", "Si -5.661 4.054 43.686", "Si -2.797 2.409 44.401", "Si -3.771 4.109 46.923", "Si -6.645 5.790 46.227", "Ni -4.556 2.138 47.875", "Ni -4.544 5.465 50.325", "Ni -4.881 6.049 52.898", "Ni -4.887 2.728 50.393", "Si -5.662 4.079 48.750", "Si -2.779 2.408 49.480", "Si -3.766 4.118 52.013", "Si -6.653 5.785 51.316", "Ni -4.552 2.145 52.964", "Ni -10.321 2.154 45.274", "Ni -10.653 2.730 47.809", "Ni -10.644 6.068 45.355", "Si -11.450 0.769 43.711", "Si -8.540 5.745 44.393", "Si -9.531 0.795 46.927", "Si -0.872 2.456 46.238", "Ni -10.323 5.488 47.876", "Ni -10.319 2.133 50.325", "Ni -10.656 2.715 52.898", "Ni -10.663 6.065 50.393", "Si -11.440 0.752 48.749", "Si -8.553 5.743 49.483", "Si -9.540 0.784 52.013", "Si -0.879 2.451 51.316", "Ni -10.326 5.479 52.964", "Ni -1.668 0.484 45.300", "Ni -1.997 1.053 47.806", "Ni -1.993 4.386 45.357", "Si -2.777 5.748 43.707", "Si -11.437 4.095 44.396", "Si -0.873 5.785 46.930", "Si -3.777 0.770 46.231", "Ni -1.668 3.813 47.877", "Ni -1.657 0.465 50.319", "Ni -1.994 1.048 52.898", "Ni -2.002 4.396 50.391", "Si -2.785 5.745 48.749", "Si -11.440 4.079 49.480", "Si -0.879 5.785 52.013", "Si -3.766 0.784 51.316", "Ni -1.665 3.812 52.964"]}, "run_times": ["r²SCAN relaxation in our DFT code, 16 runs (226 to 227 atoms): 297 to 642 s each on 16 vCPUs (AMD EPYC).", "search of the dopant's sites with the learned potential PET-MAD (226 atoms): 1,216 s on 16 vCPUs (AMD EPYC).", "r²SCAN single point in our DFT code, 15 runs (2 to 227 atoms): 3 to 803 s each on 16 vCPUs (AMD EPYC).", "run in our DFT code that needed a larger machine (227 atoms): 433 s on 16 vCPUs (AMD EPYC).", "r²SCAN single point in our DFT code, 5 runs (227 to 452 atoms): 313 to 770 s each on 32 vCPUs (AMD EPYC).", "HSE06 single point in our DFT code, 3 runs (226 atoms): 446 to 466 s each on 32 vCPUs (AMD EPYC).", "HSE06 single point in our DFT code, 3 runs (226 atoms): 245 to 420 s each on 16 vCPUs (AMD EPYC).", "r²SCAN relaxation in our DFT code, 4 runs (452 atoms): 630 to 939 s each on 32 vCPUs (AMD EPYC).", "r²SCAN band edges of a bulk crystal in our DFT code, 2 runs (2 atoms): 5 s each on 16 vCPUs (AMD EPYC).", "HSE06 band edges of a bulk crystal in our DFT code (2 atoms): 7 s on 16 vCPUs (AMD EPYC)."]}